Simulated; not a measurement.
{"formula": "HfAl", "space_group": "Cmcm", "property": "plasma frequency and Fermi velocity", "method": {"name": "r²SCAN", "program": "The DFT code and BoltzTraP2 26.3.1", "known_error": "In our tests on 28 metals, its plasma frequencies missed the measured ones by 13% in the median and were mostly too high, most of all in the magnets Fe and FeSn, at 1.7 and 2.6 times the measured."}, "notes": ["BoltzTraP2 interpolated the bands from 1197 irreducible k-points. The sums over the Fermi surface are at 300 K, without spin–orbit coupling. The plasma frequency is Drude's, unscreened. All electrons are taken to have one mean free path λ, which isn't calculated. Correlations that make electrons heavier are left out."], "caution": "The crystal's structure or ground state is in some doubt; see the notes after the results.", "values": {"plasma_frequency_eV": 4.83, "rms_fermi_velocity_1e5_m_per_s": 5.74, "resistivity_times_mean_free_path_1e-16_ohm_m2": 12.7, "lowest_plasma_frequency_eV": 3.6, "highest_plasma_frequency_eV": 6.51, "resistivity_times_mean_free_path_along_best_axis_1e-16_ohm_m2": 7.11, "resistivity_times_mean_free_path_along_worst_axis_1e-16_ohm_m2": 21.1}, "structure": {"cell": {"a": 3.25, "b": 10.818, "c": 4.272}, "sites": [["Hf", "4c", 0, 0.1627, 0.25], ["Al", "4c", 0, 0.4298, 0.25]], "relaxed_in": "r²SCAN", "starting_structure": "a calculated one from the Materials Project"}, "ground_state": {"method": "r²SCAN", "program": "dft", "energy_above_hull_meV_per_atom": 20, "magnetic_order": "none"}, "notes_on_the_results": {"notes": ["The plasma frequency is 6.51 eV along a, 3.82 along c and 3.60 along b, with a root mean square of 4.83.", "The resistivity times λ is 7.11 × 10⁻¹⁶ Ω m² along a, 20.5 along c and 21.1 along b, with a harmonic mean of 12.7.", "The remaining notes are on the crystal's structure and ground state.", "Learned potentials relaxed some other structures of this formula and put them higher, and DFT didn't calculate them, so one may still be lower."]}, "run_times": {"this_property": ["r²SCAN single point with band energies, 4 runs (4 atoms, 576 k-points): from 7 s (bands at 320 k-points) to 12 s (bands at 428 k-points) on 4 vCPUs (AMD EPYC), summing to 36 s.", "r²SCAN single point with band energies (4 atoms, 576 k-points, bands at 1,197 k-points): 7 s on 16 vCPUs (AMD EPYC).", "BoltzTraP2, band interpolation and Boltzmann transport, 3 runs (4 atoms, 5 bands): from 8 s (192 irreducible k-points) to 9 s (1,197 irreducible k-points) on 4 vCPUs (AMD EPYC), summing to 26 s.", "Together these used 6.0 vCPU-minutes."]}}